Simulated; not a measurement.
{"formula": "K6OSe2", "space_group": "P-3m1", "property": "band gap under pressure", "method": {"name": "r²SCAN+rVV10, from cells of slightly less and more volume with the shape and atoms relaxed, at 0 K", "program": "dft", "known_error": "In our tests of r²SCAN on nine mostly stiff crystals without moments, the gap's dE/d ln V was on average 1.0 eV from the measured one and its dE/dP 7 meV per GPa, though a soft crystal's error per GPa can be many times that."}, "notes": ["The remaining notes are on the crystal's structure and ground state.", "The gap in r²SCAN+rVV10 is typically 20 to 30% too narrow, by our tests."], "structure": {"cell": {"a": 7.262, "c": 5.489}, "sites": [["K", "6i", 0.1758, 0.8242, 0.2313], ["O", "1a", 0, 0, 0], ["Se", "2d", "1/3", "2/3", 0.7387]], "relaxed_in": "r²SCAN+rVV10", "starting_structure": "a calculated one from the Alexandria database"}, "values": {"gap_slope_with_pressure_meV_per_GPa": 121, "gap_slope_with_log_volume_eV": -2.71, "least_direct_gap_slope_with_log_volume_eV": -2.71, "hydrostatic_bulk_modulus_GPa": 22.3}, "ground_state": {"method": "r²SCAN+rVV10", "program": "dft", "energy_above_hull_meV_per_atom": 0, "band_gap_eV": 2.11, "magnetic_order": "none"}, "notes_on_the_results": {"notes": ["With 2% less and more volume (steps of 0.02 in ln V), and the shape and atoms relaxed, the pressure changes by +0.47 and −0.43 GPa, which is a bulk modulus of 22.3 GPa. Each 1% of volume changes a by 0.37% and c by 0.27%.", "The r²SCAN+rVV10 gap changes by +55 meV when squeezed and by −53 meV when stretched, so dE/d ln V is −2.71 eV and dE/dP is 121.3 meV per GPa.", "The gap stays direct, so the least direct gap has nearly the same slope."]}, "run_times": {"this_property": ["r²SCAN+rVV10 relaxation in a fixed cell, 5 runs (9 atoms, 175 k-points): from 4 s (2 steps) to 10 s (4 steps) on 16 vCPUs (AMD EPYC), summing to 29 s.", "r²SCAN+rVV10 single point with band energies, 3 runs (9 atoms, bands at 28 k-points): from 7 s (60 k-points) to 8 s (48 k-points) on 4 vCPUs (AMD EPYC), summing to 23 s.", "Together these used 9.3 vCPU-minutes."]}}